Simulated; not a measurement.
{"formula": "Zr6In2S", "space_group": "Fm-3m", "property": "electric field gradients and quadrupole couplings", "method": {"name": "r²SCAN", "program": "dft", "known_error": "In our tests on 74 crystals, 83 quadrupole couplings of various elements lay typically 10% from the measured ones, and within 25% four times in five, though small ones can be far off."}, "notes": ["The gradients are for atoms at rest. Vzz is the tensor's principal value of largest size. A coupling is the size of eQVzz/h, for the isotope's tabulated quadrupole moment Q (Stone, IAEA, INDC(NDS)-0833, 2021).", "Spin–orbit coupling is left out, which can move the gradients at and beside In. In our tests it moved some heavy elements' by next to nothing, and Bi's in Bi₂Se₃ by over half.", "The remaining notes are on the crystal's structure and ground state.", "In an intermetallic compound, boride, carbide or silicide of a transition metal, the gap in r²SCAN can be too wide as well as too narrow."], "values": {"sites": {"Zr": {"Vzz_1e21_V_per_m2": -11.3, "asymmetry": 0.0, "Vzz_axis": "along ⟨100⟩ (towards a neighbouring S)", "isotope": "91Zr", "quadrupole_coupling_size_MHz": 48.3, "highest_NQR_line_MHz": 14.5}, "In": {"Vzz_1e21_V_per_m2": 0.0}, "S": {"Vzz_1e21_V_per_m2": 0.0}}}, "structure": {"cell": {"a": 9.305}, "sites": [["Zr", "24e", 0.2671, 0, 0], ["In", "8c", 0.25, 0.25, 0.25], ["S", "4a", 0, 0, 0]], "relaxed_in": "r²SCAN", "starting_structure": "a calculated one from the Alexandria database"}, "ground_state": {"method": "r²SCAN", "program": "dft", "energy_above_hull_meV_per_atom": 76, "magnetic_order": "none"}, "notes_on_the_results": {"notes": ["Among the atoms of Zr, Vzz lies along 3 different directions."]}, "run_times": {"this_property": ["r²SCAN single point with electric field gradients (9 atoms, 6×6×6 k-mesh): 5 s on 4 vCPUs (AMD EPYC)."]}}